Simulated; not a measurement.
{"formula": "Y3Pd", "space_group": "Cmcm", "property": "Bader charges", "method": {"name": "r²SCAN, with Bader's analysis of the density", "program": "our DFT code", "known_error": "In our tests on over 100 crystals, our DFT code's and VASP's mean charges of an element differed by 0.01 e in the median, and by about 0.3 e at most, in perchlorates, where our DFT code's match a calculation with all the electrons."}, "notes": ["A Bader charge is not an oxidation state: in a salt it's usually smaller, and in an alloy it also counts how the atoms share the space.", "Our own script averages the atoms' charges, and gives any maximum of the density on a bond between two like atoms of a non-metal or metalloid to those atoms.", "Electrons between the atoms, as in an electride, count as an atom's unless the density has a maximum there.", "The remaining notes are on the crystal's structure and ground state.", "r²SCAN can give a metal moments that are too large, or that the real one lacks, and can choose the wrong order."], "caution": "The crystal's structure or ground state is in some doubt; see the notes after the results.", "values": {"mean_charges_e": {"Y": 0.87, "Pd": -2.61}, "mean_basin_volumes_Å3": {"Y": 25.1, "Pd": 37.1}}, "structure": {"cell": {"a": 3.736, "b": 12.371, "c": 9.72}, "sites": [["Y", "4c", 0, 0.0736, 0.25], ["Y", "8f", 0, 0.3629, 0.0656], ["Pd", "4c", 0, 0.7606, 0.25]], "relaxed_in": "r²SCAN", "starting_structure": "a calculated one from the Alexandria database"}, "ground_state": {"method": "r²SCAN", "program": "our DFT code", "energy_above_hull_meV_per_atom": 22, "magnetic_order": "antiferromagnetic", "kind_of_order_is_decided_in_this_method": false}, "notes_on_the_results": {"notes": ["The remaining notes are on the crystal's structure and ground state.", "The crystal lies 22 meV per atom above another structure of this formula, one from the Materials Project in space group Pnma.", "The magnetic order is undecided, since the lowest states are too close to rank with confidence."]}, "run_times": {"this_property": ["Our DFT code, r²SCAN single point with Bader charges (16 atoms, 216 k-points, spin-polarised): 65 s on 16 vCPUs (AMD EPYC)."]}}